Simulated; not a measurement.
{"formula": "CoZn5", "space_group": "Cmmm", "property": "magnetic ground state among collinear orders", "method": {"name": "r²SCAN", "program": "dft", "known_error": "On metals of V to Ni other than oxides and halides in our tests, it told rightly whether a magnet has a net moment or is an antiferromagnet in 82 of 96, made strong magnets' net moments 14% too large on average, and gave moments to 13 of 22 that have no magnetic order. Its competing phases and elements may have used any of our builds. Put on one zero, their energies agreed within 0.13 meV per atom in nine of ten, but about one magnetic run in fifty ended in another state."}, "notes": ["The moments are spins alone, and a site's is that within a sphere whose radius is about 0.4 of its atom's shortest bond.", "r²SCAN puts the magnetic metals Cr, Fe and Co too low in energy beside many of their compounds, so one that has been made can seem unstable, most of all where that element is among its competing phases.", "Plain r²SCAN's moments in the antiferromagnetic metals that we tested were about right where the measured ones are large, but 1 to 2 μB too high where those are about 2 μB or less. Plain r²SCAN also gives moments, small or large, to many metals that have no magnetic order."], "caution": "Some of these results are doubtful; see the notes after them.", "structure": {"cell": {"a": 3.598, "b": 11.533, "c": 3.79}, "sites": [["Co", "2a", 0, 0, 0], ["Zn", "2c", 0.5, 0, 0.5], ["Zn", "4i", 0, 0.338, 0], ["Zn", "4j", 0, 0.164, 0.5]], "relaxed_in": "r²SCAN", "starting_structure": "a calculated one from the Alexandria database"}, "values": {"magnetic_order": "antiferromagnetic", "kind_of_order_is_decided_in_this_method": true, "net_moment_μB_per_formula_unit": 0.0, "site_moments_μB": {"Co": [1.26, -1.26]}, "list_of_orders": [{"order": "the ground state's order (spins opposed in none of the Co–Co pairs at 3.60 Å, all at 3.79 Å and none at 6.04 Å)", "energy_meV_per_magnetic_atom": -33}, {"order": "spins opposed in none of the Co–Co pairs at 3.60 Å, none at 3.79 Å and all at 6.04 Å", "energy_meV_per_magnetic_atom": -19.5}, {"order": "spins opposed in none of the Co–Co pairs at 3.60 Å, all at 3.79 Å and all at 6.04 Å", "energy_meV_per_magnetic_atom": -16.2}, {"order": "parallel spins", "energy_meV_per_magnetic_atom": 0}, {"order": "spins opposed in all of the Co–Co pairs at 3.60 Å, all at 3.79 Å and half at 6.04 Å", "energy_meV_per_magnetic_atom": 19.1}]}, "ground_state": {"method": "r²SCAN", "program": "dft", "energy_above_hull_meV_per_atom": 64}, "notes_on_the_results": {"notes": ["By their coarse meshes of k-points, the list's energies can be several meV off.", "Spins are parallel out to 3.60 Å, and opposed in all of the Co–Co pairs at 3.79 Å and in all at 5.23 Å. The spins form alternating (001) layers, 3.8 Å apart.", "This is the lowest state found from 14 collinear starts. The list's distances and energies, per Co, are from rougher runs with fewer k-points, on one structure close to the final one. With the two compared states relaxed and with the full k-points, this state lies 14.4 meV per Co below parallel spins. The list leaves out further states, from +52 up."]}}